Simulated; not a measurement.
{"series": "Scattering at the faces of Ru (hcp), with a thin quenched layer of TaN", "what_changes": "the face", "about": "These values are gathered from the members' own records, and the series may have further members that aren't given here. A pair of members is compared in the methods that have both. The methods disagree on it if two put it in opposite orders, each by more than any stated margin, and it's otherwise too close to tell if one is within that margin. Signs are counted likewise. A percentage is null where the mean size is within the margin. Agreement between methods doesn't show that they're right.", "quantities": [{"quantity": "drift_lost", "methods_and_checks": ["Plane-wave PAW DFT in the DFT code gave the probabilities with which the face reflects each Bloch state at the Fermi level of a half-infinite crystal into each other one. Boltzmann's equation then gave what that costs a current along the face, with the crystal's own band velocities and one mean free path for all states. Nothing is fitted. Structures were relaxed in r²SCAN (with rVV10 under a sheet), in cells about 1 nm wide, but for steps and ordered layers. A learned potential first relaxed any defects and roughness, and annealed or melted any cover that was laid at random, which may have ordered. All methods share those structures. Faces and their endings were chosen by their geometry, and not by their energies. drift_lost is 0 for a face that keeps every electron's velocity along it, and 1 for a diffuse one, and it passes 1 where electrons are turned back. One minus it is the specularity that gives a thick film the same resistivity under Fuchs' boundary condition on this crystal's own Fermi surface. That isn't the one that the free-electron formula would fit, nor the share that keeps its wavevector. The added resistivity times the thickness is for one such face on a film that is much thicker than the mean free path, and doesn't depend on that path. Both are means over the current's directions in the face, unless one is named. A point defect's cross-section is the rise in drift_lost over the flat bare face's, times the area for each defect. The atoms are frozen. Left out are roughness on scales beyond the cell, any conduction by surface states or by a covering layer itself, collisions while an electron lingers at the face, and a thin film's own quantised bands. This method missed its lab check. The main method differed from 14 measured rises in resistivity of thin single-crystal films, of 6 elemental metals, by a factor of 1.8 on average (all too low), with a guessed roughness or cover and the other face diffuse. In the one magnet it was over fourfold too low. It differed from 12 measured effects of covering or roughening a face by a factor of 2.0 on average, and on differences between one metal's covers did hardly better than predicting none. Nearly all of those measurements are from one laboratory. No compound has a firm check. Earlier calculations of scattering at faces missed too. For adsorbates in eight small cells, a cutoff of 570 eV, a thicker slab and a denser self-consistent mesh each moved drift_lost by at most 1.5%, four times the summed k-points by at most 3% (but one bare face's by 7%), and a deeper and finer relaxation by at most 6%. Cells 1.5 times as wide moved it by at most 3% for four rough faces and by +13% for an oxidised one, and raised four lone adsorbates' cross-sections by 0 to 23%. A smearing of 0.2 eV can itself change a face's reflections. Quantum wave packets, in tight-binding models fitted to DFT, were run on wide unrelaxed films 4 to 10 nm thick, with a lifetime of 15 fs. Their rise over the bulk's resistivity was the following multiple of this model's for the same finite film: 1.07 to 1.4 for rough Cu(111) and Cu(100), 1.4 to 1.6 for rough Rh(111), 1.6 to 2.4 for rough Mo(100), 0.8 to 0.9 for flat Cu(111), 1.2 to 1.3 for flat Rh(111), and 1.6 to 1.9 for flat Mo(100). On flat Cu(100) they gave a rise of 2 to 4%, where this model gives under 0.5%."], "members": [{"member": "Ru(0001)", "note": "Its two samples' drift_lost differs by 0.07.", "r²SCAN": 0.756, "PBEsol": 0.759, "LAK": 0.752}, {"member": "Ru(10-10), ending in Ru that lies 0.78 Å above the next layer", "r²SCAN": 0.722, "PBEsol": 0.724, "LAK": 0.718}, {"member": "Ru(11-20)", "note": "Sample 1 of the layer is at least partly crystalline: in its most ordered slice of 16 heavy atoms, the strongest Bragg peak off the normal is 0.88 of the way from that of random places to a lattice's. Its two samples' drift_lost differs by 0.13.", "r²SCAN": 0.721, "PBEsol": 0.723, "LAK": 0.717}], "agreement": {"margin": 0.02, "all methods": {"on_each_member's_sign": {"agree": 3, "disagree": 0}, "on_each_pair's_order": {"agree": 2, "disagree": 0, "too_close_to_tell": 1}}, "PBEsol against r²SCAN": {"on_each_member's_sign": {"agree": 3, "disagree": 0}, "on_each_pair's_order": {"agree": 2, "disagree": 0, "too_close_to_tell": 1}, "mean_difference": 0.00233, "mean_absolute_difference_as_percent_of_the_mean_size": 0.3, "mean_absolute_difference_in_changes_between_members_as_percent_of_their_mean_size": 2.9}, "LAK against r²SCAN": {"on_each_member's_sign": {"agree": 3, "disagree": 0}, "on_each_pair's_order": {"agree": 2, "disagree": 0, "too_close_to_tell": 1}, "mean_difference": -0.004, "mean_absolute_difference_as_percent_of_the_mean_size": 0.5, "mean_absolute_difference_in_changes_between_members_as_percent_of_their_mean_size": 0.0}}}, {"quantity": "one face's added resistivity times the film's thickness, in µΩ cm nm", "methods_and_checks": ["Plane-wave PAW DFT in the DFT code gave the probabilities with which the face reflects each Bloch state at the Fermi level of a half-infinite crystal into each other one. Boltzmann's equation then gave what that costs a current along the face, with the crystal's own band velocities and one mean free path for all states. Nothing is fitted. Structures were relaxed in r²SCAN (with rVV10 under a sheet), in cells about 1 nm wide, but for steps and ordered layers. A learned potential first relaxed any defects and roughness, and annealed or melted any cover that was laid at random, which may have ordered. All methods share those structures. Faces and their endings were chosen by their geometry, and not by their energies. drift_lost is 0 for a face that keeps every electron's velocity along it, and 1 for a diffuse one, and it passes 1 where electrons are turned back. One minus it is the specularity that gives a thick film the same resistivity under Fuchs' boundary condition on this crystal's own Fermi surface. That isn't the one that the free-electron formula would fit, nor the share that keeps its wavevector. The added resistivity times the thickness is for one such face on a film that is much thicker than the mean free path, and doesn't depend on that path. Both are means over the current's directions in the face, unless one is named. A point defect's cross-section is the rise in drift_lost over the flat bare face's, times the area for each defect. The atoms are frozen. Left out are roughness on scales beyond the cell, any conduction by surface states or by a covering layer itself, collisions while an electron lingers at the face, and a thin film's own quantised bands. This method missed its lab check. The main method differed from 14 measured rises in resistivity of thin single-crystal films, of 6 elemental metals, by a factor of 1.8 on average (all too low), with a guessed roughness or cover and the other face diffuse. In the one magnet it was over fourfold too low. It differed from 12 measured effects of covering or roughening a face by a factor of 2.0 on average, and on differences between one metal's covers did hardly better than predicting none. Nearly all of those measurements are from one laboratory. No compound has a firm check. Earlier calculations of scattering at faces missed too. For adsorbates in eight small cells, a cutoff of 570 eV, a thicker slab and a denser self-consistent mesh each moved drift_lost by at most 1.5%, four times the summed k-points by at most 3% (but one bare face's by 7%), and a deeper and finer relaxation by at most 6%. Cells 1.5 times as wide moved it by at most 3% for four rough faces and by +13% for an oxidised one, and raised four lone adsorbates' cross-sections by 0 to 23%. A smearing of 0.2 eV can itself change a face's reflections. Quantum wave packets, in tight-binding models fitted to DFT, were run on wide unrelaxed films 4 to 10 nm thick, with a lifetime of 15 fs. Their rise over the bulk's resistivity was the following multiple of this model's for the same finite film: 1.07 to 1.4 for rough Cu(111) and Cu(100), 1.4 to 1.6 for rough Rh(111), 1.6 to 2.4 for rough Mo(100), 0.8 to 0.9 for flat Cu(111), 1.2 to 1.3 for flat Rh(111), and 1.6 to 1.9 for flat Mo(100). On flat Cu(100) they gave a rise of 2 to 4%, where this model gives under 0.5%."], "members": [{"member": "Ru(0001)", "note": "Its two samples' drift_lost differs by 0.07.", "r²SCAN": 5.4, "PBEsol": 5.45, "LAK": 5.39}, {"member": "Ru(10-10), ending in Ru that lies 0.78 Å above the next layer", "r²SCAN": 4.88, "PBEsol": 4.91, "LAK": 4.85}, {"member": "Ru(11-20)", "note": "Sample 1 of the layer is at least partly crystalline: in its most ordered slice of 16 heavy atoms, the strongest Bragg peak off the normal is 0.88 of the way from that of random places to a lattice's. Its two samples' drift_lost differs by 0.13.", "r²SCAN": 5.55, "PBEsol": 5.59, "LAK": 5.5}], "agreement": {"margin": 0.3, "all methods": {"on_each_member's_sign": {"agree": 3, "disagree": 0}, "on_each_pair's_order": {"agree": 2, "disagree": 0, "too_close_to_tell": 1}}, "PBEsol against r²SCAN": {"on_each_member's_sign": {"agree": 3, "disagree": 0}, "on_each_pair's_order": {"agree": 2, "disagree": 0, "too_close_to_tell": 1}, "mean_difference": 0.04, "mean_absolute_difference_as_percent_of_the_mean_size": 0.8, "mean_absolute_difference_in_changes_between_members_as_percent_of_their_mean_size": 3.0}, "LAK against r²SCAN": {"on_each_member's_sign": {"agree": 3, "disagree": 0}, "on_each_pair's_order": {"agree": 2, "disagree": 0, "too_close_to_tell": 1}, "mean_difference": -0.03, "mean_absolute_difference_as_percent_of_the_mean_size": 0.6, "mean_absolute_difference_in_changes_between_members_as_percent_of_their_mean_size": 6.0}}}]}